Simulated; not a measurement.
{"formula": "SrYAu2Ga2", "space_group": "P-3m1", "property": "Bader charges", "method": {"name": "r²SCAN, with Bader's analysis of the density", "program": "our DFT code", "known_error": "In our tests on over 100 crystals, our DFT code's and VASP's mean charges of an element differed by 0.01 e in the median, and by about 0.3 e at most, in perchlorates, where our DFT code's match a calculation with all the electrons."}, "notes": ["A Bader charge is not an oxidation state: in a salt it's usually smaller, and in an alloy it also counts how the atoms share the space.", "Our own script averages the atoms' charges, and gives any maximum of the density on a bond between two like atoms of a non-metal or metalloid to those atoms.", "Electrons between the atoms, as in an electride, count as an atom's unless the density has a maximum there.", "The values leave out spin–orbit coupling."], "values": {"mean_charges_e": {"Sr": 1.44, "Y": 1.74, "Au": -1.46, "Ga": -0.14}, "mean_basin_volumes_Å3": {"Sr": 20.2, "Y": 14.8, "Au": 30.4, "Ga": 20.9}}, "structure": {"cell": {"a": 4.578, "c": 7.576}, "sites": [["Sr", "1a", 0, 0, 0], ["Y", "1b", 0, 0, 0.5], ["Au", "2d", "1/3", "2/3", 0.2963], ["Ga", "2d", "1/3", "2/3", 0.7064]], "relaxed_in": "r²SCAN", "starting_structure": "a calculated one from the Alexandria database"}, "ground_state": {"method": "r²SCAN", "program": "our DFT code", "energy_above_hull_meV_per_atom": 0, "magnetic_order": "none"}, "run_times": {"this_property": ["Our DFT code, r²SCAN single point with Bader charges (6 atoms, 847 k-points): 20 s on 4 vCPUs (AMD EPYC)."]}}